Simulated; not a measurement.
{"formula": "Co3NiAl4", "space_group": "P4/mmm", "property": "magnetocrystalline anisotropy and orbital moments", "method": {"name": "r²SCAN with spin–orbit coupling, in the projected form, by second variation, summed by tetrahedra", "program": "dft", "known_error": "On 20 ferromagnetic metals in our tests, given their measured structures and orders, it had the measured easy direction for 16 and the anisotropy constant within a factor of two for 10, but another order can reverse its sign. r²SCAN has no unique form for spins that can tilt. On 60 random magnets with small cells, in the DFT code but with smearing, older PAW data and coarser k-meshes, the spin–orbit part in its multicollinear form, which we trust less, differed from the projected form's by a median of 21%, and had the other sign for 6. In the projected form, second variation came within 10% of self-consistent runs for 56 of the 58 of those that had both."}, "notes": ["The anisotropy is for 0 K, and includes the dipolar energy. We haven't tested the orbital moments against measurements.", "The remaining notes are on the crystal's structure and ground state.", "r²SCAN puts the magnetic metals Cr, Fe and Co too low in energy beside many of their compounds, so one that has been made can seem unstable, most of all where that element is among its competing phases.", "r²SCAN can give a metal moments that are too large, or that the real one lacks, and can choose the wrong order."], "caution": "The crystal's structure or ground state is in some doubt; see the notes after the results.", "structure": {"cell": {"a": 2.846, "c": 11.359}, "sites": [["Co", "1a", 0, 0, 0], ["Co", "2g", 0, 0, 0.2507], ["Ni", "1b", 0, 0, 0.5], ["Al", "2h", 0.5, 0.5, 0.1243], ["Al", "2h", 0.5, 0.5, 0.3725]], "relaxed_in": "r²SCAN", "starting_structure": "a calculated one from the Alexandria database"}, "values": {"anisotropy_constant_MJ_per_m3": 0.042, "anisotropy_energy_meV_per_magnetic_atom": 0.008, "easy_axis": "a", "hard_axis": "b", "direction_is_clear_of_the_k_point_error": true, "orbital_moments_μB": {"spins along a": {"Co1": 0.021, "Co2": 0.026, "Ni": 0.008}, "spins along c": {"Co1": 0.022, "Co2": 0.027, "Ni": 0.001}}}, "ground_state": {"method": "r²SCAN", "program": "dft", "energy_above_hull_meV_per_atom": 5, "magnetic_order": "antiferromagnetic"}, "notes_on_the_results": {"notes": ["In the calculated order, spins are opposed in half of the Co1–Co1 pairs at 2.85 Å and in half of the Co2–Co2 pairs at 2.85 Å. An element's sites are numbered as they come in the structure. The real crystal's pattern can be another.", "Spin–orbit coupling is added to the collinear state by second variation. In r²SCAN the spin moments within atomic spheres are Co1 ±0.64, Co2 ±0.75, Ni ±0.12 μB.", "The easiest direction is a. Spins along c cost 0.0080 meV per magnetic atom more, and along b, the hardest, 0.0229. The barrier between the first two is K = 0.042 MJ/m³, to within about 0.008 from the k-points and how they are summed. The order has less symmetry than the crystal, and this is for the domain whose spins are reversed by the shortest step along b and kept by that along a.", "In meV per magnetic atom, the energy along c less that along a is made of +0.0071 from spin–orbit coupling in second variation with smearing, +0.0005 from removing the smearing and +0.0004 from the dipolar fields between the atoms (without a sample's shape). Half the change in each element's spin–orbit energy is Co +0.0085, Ni −0.0014, Al +0.0000. That splits what two elements cause together equally between them, and would add up to the first part if second order were exact.", "Orbital moments are means over a site's atoms, projected on orthogonalised (Löwdin) atomic orbitals, in second variation, and positive where parallel to the atom's spin.", "The dipolar part is summed over the spin density of the run without spin–orbit coupling. It leaves out each atom's field on itself, taking an atom to be all the points that lie nearest to it. With touching spheres as the atoms, it would be +0.0003 meV per magnetic atom, in place of +0.0004.", "In its projected form, r²SCAN sees the spin density only along the direction that is being tested, so a tilt of the spins away from that direction has no exchange field.", "The finest k-mesh has 1,600 points. The directions' energies are summed on it by tetrahedra, which have no smearing but converge more slowly with the k-mesh. The density, the spin and orbital moments and the elements' shares have a Gaussian smearing of 0.1 eV. The PAW data and the cutoff, of 561 eV, are the defaults of the DFT code.", "The remaining notes are on the crystal's structure and ground state.", "In its magnetic order, a distortion strains the crystal by up to 1.2%, which is averaged out in the structure that is given."]}, "run_times": {"this_property": ["r²SCAN single point (16 atoms, 200 k-points, spin-polarised): 22 s on 4 vCPUs (Intel Xeon).", "NumPy and SciPy, dipolar sum over the spin density: 6 s on 4 vCPUs (Intel Xeon).", "r²SCAN single point with force-theorem magnetic anisotropy, continued from the converged state (16 atoms, 200 k-points, 1,600-point k-mesh for the non-self-consistent bands, spin-polarised): 6.6 min on 4 vCPUs (Intel Xeon).", "Together these used 28 vCPU-minutes."]}}